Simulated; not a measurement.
{"formula": "WTeBr9", "space_group": "P2_1/m", "property": "band gap and magnetic moments under pressure", "method": {"name": "r²SCAN+U+rVV10 (U = 3 eV on W), from cells of slightly less and more volume with the shape and atoms relaxed, at 0 K", "program": "dft", "known_error": "In our tests of r²SCAN on nine mostly stiff crystals without moments, the gap's dE/d ln V was on average 1.0 eV from the measured one and its dE/dP 7 meV per GPa, though a soft crystal's error per GPa can be many times that, and those tests say nothing of a magnet's slopes."}, "notes": ["Its molecules, chains or layers are only weakly bound to one another, so the modulus, and any slope per GPa, is rough.", "The slopes leave out spin–orbit coupling, which can change them.", "The remaining notes are on the crystal's structure and ground state.", "The magnetic orders were compared without spin–orbit coupling, which is strong on W, and can change which is lowest.", "r²SCAN+U+rVV10 can choose the wrong magnetic order, or give one to a crystal that really has none."], "caution": "The crystal's structure or ground state is in some doubt; see the notes after the results.", "values": {"gap_slope_with_pressure_meV_per_GPa": -102, "gap_slope_with_log_volume_eV": 1.2, "least_direct_gap_slope_with_log_volume_eV": 1.16, "log_moment_slope_with_log_volume": -0.17, "hydrostatic_bulk_modulus_GPa": 11.8}, "structure": {"cell": {"a": 6.565, "b": 11.269, "c": 9.857, "beta": 103.03}, "sites": [["W", "2e", 0.1403, 0.25, 0.1404], ["Te", "2e", 0.2621, 0.25, 0.542], ["Br", "2e", 0.502, 0.25, 0.3158], ["Br", "2e", 0.7805, 0.25, 0.0011], ["Br", "2e", 0.9627, 0.25, 0.6641], ["Br", "4f", 0.0326, 0.0956, 0.3055], ["Br", "4f", 0.2566, 0.0918, 0.01], ["Br", "4f", 0.4657, 0.0823, 0.6782]], "relaxed_in": "r²SCAN+U+rVV10 (U = 3 eV on W)", "starting_structure": "a calculated one from the Materials Project"}, "ground_state": {"method": "r²SCAN+U+rVV10", "program": "dft", "energy_above_hull_meV_per_atom": 13, "band_gap_eV": 0.94, "band_gap_with_spin_orbit_eV": 0.92, "magnetic_order": "antiferromagnetic"}, "notes_on_the_results": {"notes": ["With 2% less and more volume (steps of 0.02 in ln V), and the shape and atoms relaxed, in the same magnetic order, the pressure changes by +0.26 and −0.21 GPa, which is a bulk modulus of 11.8 GPa. Each 1% of volume changes a by 0.37%, b by 0.35% and c by 0.31%, and the angles too.", "The r²SCAN+U+rVV10 gap changes by −25 meV when squeezed and by +23 meV when stretched, so dE/d ln V is 1.20 eV and dE/dP is −101.7 meV per GPa.", "The least direct gap changes by −24 meV when squeezed and by +23 meV when stretched, so its dE/d ln V is 1.16 eV and its dE/dP is −97.8 meV per GPa.", "The integral of the spin density's size, which is 0.13 μB per atom, changes by +0.34% when squeezed and by −0.32% when stretched, so d ln m/d ln V is −0.17.", "The remaining notes are on the crystal's structure and ground state.", "The gap in r²SCAN+U+rVV10 may be too narrow, but a U on Mo or W can also open a gap in a crystal that is really a metal."]}, "run_times": {"this_property": ["r²SCAN+U+rVV10 relaxation in a fixed cell, 7 runs (44 atoms, 30 k-points, spin-polarised): from 52 s (1 step) to 3.2 min (6 steps) on 16 vCPUs (Intel Xeon), summing to 14 min.", "r²SCAN+U+rVV10 single point with band energies, 3 runs (44 atoms, 30 k-points, bands at 19 k-points, spin-polarised): 62 to 63 s each on 16 vCPUs (Intel Xeon), summing to 3.1 min.", "Together these used 4.7 vCPU-hours."]}}